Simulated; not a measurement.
{"formula": "MgGeO3", "space_group": "Cmcm", "property": "surface energy and band edges", "of": {"face": "(0 0 1)", "termination": "half a plane of MgO, with O at 1.32 Å beneath it as cut"}, "method": {"name": "r²SCAN on a slab, with HSE06 for the band edges that are marked so", "program": "dft", "known_error": "In our tests on ten faces, ionisation energies were on average 0.4 eV off in HSE06 and 0.8 in r²SCAN, and up to 1.1 and 1.7 too low (MgO), and seven faces' affinities 0.3 and 0.4 eV off on average, and up to 0.9 and 1.2; the surface energy is untested."}, "notes": ["The band edges are the crystal's own, and leave out the face's states in the gap.", "The cut leaves half of one plane on each side, and a face that ends in a whole plane can have very different values.", "The cut breaks 30.5 Mg–O (2.03 to 2.38 Å) and 7.6 Ge–O (1.90 Å) bonds per nm², for the two new faces together.", "The slab is bare and stoichiometric. A learned potential (PET-OMat) chose its cut and starting positions, from which r²SCAN relaxed it, with its middle held. A reconstruction may have been missed.", "The remaining notes are on the crystal's structure and ground state.", "The gap in r²SCAN is typically 20 to 30% too narrow, by our tests."], "caution": "Some of these results are doubtful; see the notes after them.", "structure": {"cell": {"a": 2.809, "b": 9.342, "c": 6.931}, "sites": [["Mg", "4c", 0, 0.26, 0.25], ["Ge", "4a", 0, 0, 0], ["O", "4c", 0, 0.9169, 0.25], ["O", "8f", 0, 0.3691, 0.5599]], "relaxed_in": "r²SCAN", "starting_structure": "a calculated one from the Materials Project", "slab": {"atoms": 60, "thickness_A": 20.8, "surface_cell": {"a": 4.88, "b": 5.62, "gamma": 106.7}}}, "values": {"surface_energy_J_per_m2": 1.32, "ionisation_energy_eV": 9.76, "electron_affinity_eV": 6.08, "ionisation_energy_hse06_eV": 10.62, "electron_affinity_hse06_eV": 5.88, "gap_at_face_eV": 2.24, "filled_surface_states_above_valence_top_eV": 1.44, "tensile_surface_stress_averaged_over_directions_N_per_m": -6.1, "outer_atoms_move_out_from_slab_middle_A": {"O": 0.62, "Mg": -0.87}}, "ground_state": {"method": "r²SCAN", "program": "dft", "energy_above_hull_meV_per_atom": 140, "magnetic_order": "none"}, "notes_on_the_results": {"notes": ["Relaxing forms new Mg–O bonds of 2.05 Å in place of severed ones.", "It moves O atoms by up to 1.5 Å, so the values are of a face that has rearranged, and may no longer end as it was cut.", "The face's states suggest that broken Ge–O bonds are left dangling, and a face that rebonds can have a far lower energy and other band edges.", "Another cut of this face gives 1.02 J/m², as the mean of its two sides.", "The remaining notes are on the crystal's structure and ground state.", "The crystal lies 140 meV per atom above another structure of this formula, a measured one (COD 9000963) in space group C2/c."]}, "run_times": {"this_property": ["The learned potential PET-OMat, first guess at the structure, which DFT may not use (10 atoms): 11 s on 4 vCPUs (AMD EPYC).", "The learned potential PET-OMat, screening and relaxations of candidate slabs, 3 runs (at most 128 atoms): from 1.9 min (1 face) to 12 min (13 faces) on 16 vCPUs (AMD EPYC), summing to 16 min.", "r²SCAN single point, 11 runs (cell with vacuum): from 10 s (40 atoms, 10 k-points) to 46 s (100 atoms, 12 k-points) on 16 vCPUs (AMD EPYC), summing to 4.0 min.", "r²SCAN single point, 6 runs: from 11 s (10 atoms, 144 k-points) to 33 s (40 atoms, 9 k-points, cell with vacuum) on 4 vCPUs (AMD EPYC), summing to 1.9 min.", "r²SCAN relaxation in a fixed cell, 8 runs (cell with vacuum): from 19 s (40 atoms, 12 k-points, 6 steps) to 42 s (100 atoms, 6 k-points, 6 steps) on 16 vCPUs (AMD EPYC), summing to 3.9 min.", "r²SCAN single point with band energies, 4 runs (cell with vacuum): from 29 s (60 atoms, 16 k-points, bands at 34 k-points) to 93 s (100 atoms, 12 k-points, bands at 29 k-points) on 16 vCPUs (AMD EPYC), summing to 3.9 min.", "r²SCAN single point with band energies, 2 runs (10 atoms, bands at 1 k-point): 6 s (81 k-points) and 6 s (96 k-points) on 4 vCPUs (AMD EPYC).", "HSE06 single point with band energies (10 atoms, 81 k-points, bands at 4 k-points): 8 s on 16 vCPUs (AMD EPYC).", "HSE06 single point, 4 runs (cell with vacuum): from 45 s (40 atoms, 9 k-points) to 75 s (60 atoms, 6 k-points) on 16 vCPUs (AMD EPYC), summing to 3.9 min.", "Together these used 8.8 vCPU-hours.", "These runs were for 4 cuts of its faces together."]}}